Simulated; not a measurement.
{"formula": "Ba2IrGa3", "space_group": "P6_3/mmc", "property": "relaxed structure and formation energy", "method": {"name": "r²SCAN", "program": "dft", "known_error": "On alloys and other crystals with few anions or none in our tests, it missed measured formation enthalpies by 0.05 eV per atom and volumes by 1.5% on average. Its competing phases and elements may have used any of our builds. Put on one zero, their energies agreed within 0.13 meV per atom in nine of ten, but about one magnetic run in fifty ended in another state."}, "notes": ["A learned potential took the relaxation's first steps, and DFT finished it. No distortion of lower symmetry was looked for, except any that an order of spins or orbitals brings, so the crystal may be unstable against one.", "The values with spin–orbit coupling rest on a further run, with no atom moved. All the others leave it out.", "The hull is built from a list of measured and predicted phases of these elements, in the same method. Most of those were relaxed by a learned potential and then loosely by DFT, which in a few left the potential's cell as it was.", "In our tests the cohesive energies of 22 transition metals missed by 0.4 eV per atom on average, and a compound carries its elements' errors in proportion.", "The states at the Fermi level are averaged over about 0.1 eV.", "The formation energy is relative to bcc Ba, fcc Ir and α-Ga.", "Our list of phases has no other structure of this formula, so none was compared."], "values": {"formation_energy_eV_per_atom": -0.518, "energy_above_hull_meV_per_atom": 60, "cohesive_energy_eV_per_atom": 3.8, "band_gap_eV": 0.0, "states_at_fermi_level_per_eV_per_atom": 0.62, "unenhanced_sommerfeld_coefficient_mJ_per_K2_per_mol_of_atoms": 1.45, "density_g_per_cm3": 7.69, "volume_Å3_per_atom": 24.32, "magnetic_order": "none", "formation_energy_with_spin_orbit_eV_per_atom": -0.517, "band_gap_with_spin_orbit_eV": 0.0, "states_at_fermi_level_with_spin_orbit_per_eV_per_atom": 0.59, "dimensions_of_bonding": 3, "is_polar": false, "nearest_neighbours_Å": {"Ga–Ga": 2.62, "Ir–Ga": 2.64, "Ba–Ga": 3.28}, "neighbours": {"Ba": "9 Ga (3 at 3.28 and 6 at 3.61 Å), 4 Ba (1 at 3.60 and 3 at 3.67 Å) and 3 Ir at 3.62 Å", "Ir": "6 Ga at 2.64 Å and 6 Ba at 3.62 Å [icosahedron]", "Ga": "2 Ga at 2.62 Å, 2 Ir at 2.64 Å and 6 Ba (2 at 3.28 and 4 at 3.61 Å)"}, "lowest_mixture_of_other_formulas": [{"formula": "Ba5Ga6", "space_group": "P6_3/mcm", "share_of_atoms": 0.458, "formation_energy_eV_per_atom": -0.515, "structure_is_from": "the Materials Project"}, {"formula": "BaIr2Ga2", "space_group": "Fddd", "share_of_atoms": 0.417, "formation_energy_eV_per_atom": -0.648, "structure_is_from": "OQMD"}, {"formula": "BaGa2", "space_group": "P6/mmm", "share_of_atoms": 0.125, "formation_energy_eV_per_atom": -0.577, "structure_is_from": "the Materials Project"}], "energy_above_that_mixture_meV_per_atom": 60}, "structure": {"cell": {"a": 6.235, "c": 8.667}, "sites": [["Ba", "4f", "1/3", "2/3", 0.0426], ["Ir", "2a", 0, 0, 0], ["Ga", "6h", 0.8597, 0.7194, 0.25]], "relaxed_in": "r²SCAN", "before_relaxation": {"source": "a calculated one from the Alexandria database", "space_group": "P6_3/mmc", "cell": {"a": 6.235, "c": 8.812}, "sites": [["Ba", "4f", "1/3", "2/3", 0.0433], ["Ir", "2a", 0, 0, 0], ["Ga", "6h", 0.8571, 0.7142, 0.25]]}}, "notes_on_the_results": {"notes": ["No moments survive from a start with parallel spins."]}, "run_times": {"relaxation_and_ground_state": ["The learned potential PET-MAD, first guess at the structure, which DFT may not use (12 atoms): 10 s on 4 vCPUs (AMD EPYC).", "r²SCAN single point, 4 runs (12 atoms): from 10 s (144 k-points, light settings) to 20 s (384 k-points) on 4 vCPUs (AMD EPYC), summing to 61 s.", "r²SCAN relaxation, 2 runs (12 atoms): 10 s (180 k-points, 5 steps) and 16 s (384 k-points, 4 steps) on 16 vCPUs (AMD EPYC).", "r²SCAN single point with band energies (12 atoms, 245 k-points, bands at 100 k-points): 12 s on 16 vCPUs (AMD EPYC).", "r²SCAN single point with density of states (12 atoms, 100 k-points, 800-point k-mesh for the density of states): 10 s on 16 vCPUs (AMD EPYC).", "r²SCAN+SOC single point with density of states (12 atoms, 100 k-points, 800-point k-mesh for the density of states): 26 s on 16 vCPUs (AMD EPYC).", "Together these used 24 vCPU-minutes."]}}